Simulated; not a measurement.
{"formula": "NaSnS2", "space_group": "R-3m", "property": "plasma frequency and Fermi velocity", "method": {"name": "r²SCAN", "program": "The DFT code and BoltzTraP2 26.3.1", "known_error": "In our tests on 28 metals, its plasma frequencies missed the measured ones by 13% in the median and were mostly too high, most of all in the magnets Fe and FeSn, at 1.7 and 2.6 times the measured."}, "notes": ["BoltzTraP2 interpolated the bands from 266 irreducible k-points. The sums over the Fermi surface are at 300 K, without spin–orbit coupling. The plasma frequency is Drude's, unscreened. All electrons are taken to have one mean free path λ, which isn't calculated. Correlations that make electrons heavier are left out."], "values": {"plasma_frequency_eV": 3.06, "rms_fermi_velocity_1e5_m_per_s": 3.66, "resistivity_times_mean_free_path_1e-16_ohm_m2": 20.7, "lowest_plasma_frequency_eV": 2.03, "highest_plasma_frequency_eV": 3.46, "resistivity_times_mean_free_path_along_best_axis_1e-16_ohm_m2": 16.6, "resistivity_times_mean_free_path_along_worst_axis_1e-16_ohm_m2": 40.2}, "structure": {"cell": {"a": 3.872, "c": 20.317}, "sites": [["Na", "3a", 0, 0, 0], ["Sn", "3b", 0, 0, 0.5], ["S", "6c", 0, 0, 0.2435]], "relaxed_in": "r²SCAN", "starting_structure": "a calculated one from the Materials Project"}, "ground_state": {"method": "r²SCAN", "program": "dft", "energy_above_hull_meV_per_atom": 90, "magnetic_order": "none"}, "notes_on_the_results": {"notes": ["The plasma frequency is 3.46 eV in the ab plane and 2.03 along c, with a root mean square of 3.06. On their own k-mesh, these sums have 0.59 states per eV and atom at the Fermi level.", "The resistivity times λ is 16.6 × 10⁻¹⁶ Ω m² in the ab plane and 40.2 along c, with a harmonic mean of 20.7."]}, "run_times": {"this_property": ["r²SCAN single point with band energies, 3 runs (4 atoms, 500 k-points): from 10 s (bands at 98 k-points) to 12 s (bands at 320 k-points) on 4 vCPUs (AMD EPYC), summing to 34 s.", "BoltzTraP2, band interpolation and Boltzmann transport, 2 runs (4 atoms, 1 band): 4 s (98 irreducible k-points) and 4 s (266 irreducible k-points) on 4 vCPUs (AMD EPYC).", "Together these used 2.8 vCPU-minutes."]}}